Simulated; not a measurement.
{"formula": "Ti13In3", "space_group": "Amm2", "property": "magnetic ground state among collinear orders", "method": {"name": "r²SCAN", "program": "dft", "known_error": "On metals with no moment on V to Ni or in an f shell in our tests, it told rightly whether a magnet has a net moment or is an antiferromagnet in 4 of 7, gave moments to 7 of 18 that have no magnetic order, and made weak magnets' moments several times too large. Its competing phases and elements may have used any of our builds. Put on one zero, their energies agreed within 0.13 meV per atom in nine of ten, but about one magnetic run in fifty ended in another state."}, "notes": ["The moments are spins alone, and a site's is that within a sphere whose radius is about 0.4 of its atom's shortest bond.", "A label such as Ti1 counts that element's sites, in the structure's order.", "The polarisation is averaged over about 0.1 eV.", "r²SCAN can give a metal moments that are too large, or that the real one lacks, and can choose the wrong order."], "caution": "Some of these results are doubtful; see the notes after them.", "values": {"magnetic_order": "ferrimagnetic", "kind_of_order_is_decided_in_this_method": false, "net_moment_μB_per_formula_unit": 1.47, "magnetisation_T": 0.059, "site_moments_μB": {"Ti1": 0.49, "Ti2": 0.48, "Ti3": -0.54, "Ti4": [0.81, -1.02], "Ti5": -0.41, "Ti6": 0.64, "Ti7": [1.12, -0.86], "In2": [0.04, -0.04]}, "spin_polarisation_at_fermi_level_percent": 9, "list_of_orders": [{"order": "spins opposed in none of the Ti6–Ti7 pairs at 2.85 Å and all of the Ti4–Ti6 pairs at 2.87 Å (0.5 to 0.9 μB on only 62% of the Ti)", "energy_meV_per_magnetic_atom": -0.5}, {"order": "spins opposed in all of the Ti2–Ti4 pairs at 2.71 Å, none of the Ti6–Ti7 pairs at 2.85 Å and all of the Ti4–Ti6 pairs at 2.87 Å (0.2 to 0.9 μB on only 77% of the Ti)", "energy_meV_per_magnetic_atom": 0}, {"order": "the ground state's order (spins opposed in half of the Ti2–Ti4 pairs at 2.71 Å, half of the Ti3–Ti7 pairs at 2.84 Å, half of the Ti6–Ti7 pairs at 2.85 Å and half of the Ti4–Ti6 pairs at 2.87 Å)", "energy_meV_per_magnetic_atom": 5.6}]}, "structure": {"cell": {"a": 7.056, "b": 9.098, "c": 9.096}, "sites": [["Ti", "2a", 0, 0, 0], ["Ti", "2a", 0, 0, 0.4772], ["Ti", "2b", 0.5, 0, 0.4801], ["Ti", "4c", 0.2465, 0, 0.2473], ["Ti", "4d", 0, 0.2359, 0.2401], ["Ti", "4e", 0.5, 0.2422, 0.2365], ["Ti", "8f", 0.2469, 0.2425, 0.4855], ["In", "2b", 0.5, 0, 0.9972], ["In", "4c", 0.244, 0, 0.7364]], "relaxed_in": "r²SCAN", "starting_structure": "a calculated one from the Alexandria database"}, "ground_state": {"method": "r²SCAN", "program": "dft", "energy_above_hull_meV_per_atom": 53}, "notes_on_the_results": {"notes": ["By their coarse meshes of k-points, the list's energies can be several meV off.", "The magnetic order is undecided, since the lowest states are too close to rank with confidence. One of them has opposed spins and no net moment, and the values are for another. Spins are opposed in half of the Ti4–Ti6 pairs at 2.84 Å and in half of the Ti6–Ti7 pairs at 2.88 Å.", "This is the lowest state found from 63 collinear starts. The list's distances and energies, per magnetic atom, are from rougher runs with fewer k-points, on the structure relaxed from parallel spins. With the two compared states relaxed and with the full k-points, this state lies 4.2 meV per magnetic atom below the state that parallel spins led to. The order that is lowest in the list ends 1.3 meV per magnetic atom above this one. Some spins of a parallel start turned over by themselves, so there is no relaxed parallel state to compare with. The list leaves out further states, from +9.2 up. The atoms that count as magnetic here are 62% of the Ti.", "In its magnetic order, a distortion strains the crystal by up to 0.3% and shifts atoms by up to 0.09 Å, which is averaged out in the structure that is given."]}}